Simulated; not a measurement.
{"formula": "Sr2SnO4", "space_group": "Cmce", "property": "Seebeck coefficient against doping and temperature", "of": {"carriers": "holes"}, "method": {"name": "Boltzmann equation at a constant relaxation time, on HSE06's bands with spin–orbit coupling", "program": "The DFT code and BoltzTraP2 26.3.1", "known_error": "In our only tests with gaps over 1 eV in r²SCAN, on three oxides and TiCoSb, whose gaps reach 2.2 eV, it fell short of all 14 measured coefficients, typically by a third. Our tests had bands that were fitted to HSE06's levels at fewer k-points."}, "notes": ["Each mass is that of one parabolic band with as many holes and the same conductivity or Seebeck coefficient.", "The values without an axis are for grains of all orientations side by side.", "While one sign of carrier conducts, the coefficient depends on how the relaxation time changes with energy, and not on its length. The second set of values has scattering in proportion to the density of states, which in doped crystals missed measurements by more, nearly always falling short, and sometimes had the wrong sign.", "Doping only moves the Fermi level in the static crystal's bands, which is crude at 10²¹ per cm³. Phonon drag and polarons are left out, and whether the crystal can be so doped or so heated isn't calculated.", "The remaining notes are on the crystal's structure and ground state.", "The gap in r²SCAN is typically 20 to 30% too narrow, by our tests."], "caution": "Some of these results are doubtful; see the notes after them.", "structure": {"cell": {"a": 5.718, "b": 12.535, "c": 5.807}, "sites": [["Sr", "8f", 0, 0.1469, 0.4873], ["Sn", "4a", 0, 0, 0], ["O", "8e", 0.25, 0.4833, 0.25], ["O", "8f", 0, 0.1628, 0.0468]], "relaxed_in": "r²SCAN", "starting_structure": "a calculated one from the Materials Project"}, "values": {"net_doping_per_cm3": [1e+18, 1e+19, 1e+20, 1e+21], "seebeck_coefficient_microvolt_per_K": {"300 K": [735, 537, 342, 169], "600 K": [840, 642, 444, 251], "900 K": [894, 696, 497, 302]}, "seebeck_coefficient_with_scattering_by_density_of_states_microvolt_per_K": {"300 K": [637, 439, 244, 72], "600 K": [763, 564, 367, 179], "900 K": [835, 637, 439, 247]}, "seebeck_coefficient_by_axis_microvolt_per_K": {"a": {"300 K": [713, 515, 322, 160], "600 K": [859, 660, 463, 275], "900 K": [930, 732, 534, 340]}, "b": {"300 K": [724, 526, 330, 148], "600 K": [812, 614, 416, 221], "900 K": [860, 662, 464, 267]}, "c": {"300 K": [791, 593, 399, 226], "600 K": [871, 673, 474, 277], "900 K": [905, 707, 508, 310]}}, "conductivity_over_relaxation_time_1e18_per_ohm_m_s": {"300 K": [0.0058, 0.058, 0.56, 4.5], "600 K": [0.0031, 0.031, 0.31, 2.9], "900 K": [0.0023, 0.023, 0.23, 2.2]}, "conductivity_over_relaxation_time_by_axis_1e18_per_ohm_m_s": {"a": {"300 K": [0.0043, 0.042, 0.41, 3.0], "600 K": [0.0022, 0.022, 0.22, 2.1], "900 K": [0.0019, 0.019, 0.19, 1.9]}, "b": {"300 K": [0.0097, 0.097, 0.94, 7.4], "600 K": [0.0044, 0.044, 0.44, 3.9], "900 K": [0.0029, 0.029, 0.28, 2.7]}, "c": {"300 K": [0.0035, 0.035, 0.34, 3.3], "600 K": [0.0027, 0.027, 0.27, 2.7], "900 K": [0.0023, 0.023, 0.22, 2.2]}}, "fermi_level_below_the_valence_band_top_eV": {"300 K": [-0.16, -0.1, -0.04, 0.03], "600 K": [-0.39, -0.27, -0.15, -0.03], "900 K": [-0.65, -0.47, -0.29, -0.1]}, "conductivity_mass_in_electron_masses": {"300 K": [4.8, 4.9, 5.0, 6.2], "600 K": [9.0, 9.0, 9.1, 9.8], "900 K": [12, 12, 12, 13]}, "seebeck_mass_in_electron_masses": {"300 K": [6.5, 6.5, 6.6, 7.3], "600 K": [7.3, 7.3, 7.3, 7.4], "900 K": [7.4, 7.4, 7.4, 7.4]}, "highest_power_factor_over_relaxation_time_1e10_W_per_m_K2_s": {"300 K": 13, "600 K": 18, "900 K": 20}, "doping_at_that_power_factor_per_cm3": {"300 K": 1e+21, "600 K": 1e+21, "900 K": 1e+21}, "seebeck_coefficient_at_that_power_factor_microvolt_per_K": {"300 K": 169, "600 K": 251, "900 K": 302}, "gap_of_these_bands_eV": 4.61}, "ground_state": {"method": "r²SCAN", "program": "dft", "energy_above_hull_meV_per_atom": 0, "magnetic_order": "none"}, "notes_on_the_results": {"notes": ["HSE06's levels were calculated at every k-point. A rough fit to them, from r²SCAN's bands, served only to choose the first of those k-points.", "The bands have a gap of 4.61 eV, against a gap of 3.67 eV in r²SCAN with spin–orbit coupling.", "Within 0.3 eV of their top, the valence bands have maxima at a point near k = (0, 1, 0.26) (2 valleys), at the zone-boundary point k = (0, 1, 0.5) (one valley, 0.06 eV lower), at the zone-boundary point k = (0, 1, 0) (one valley, 0.13 eV lower), at the zone-boundary point k = (0, 1, 0.5) (one valley, shared by 2 bands, 0.20 eV lower) and further off at other points. Here k is in the reciprocal axes of the conventional cell. Valleys with a barrier of under 15 meV between them count as one. Where two bands cross, the interpolation can make the crossing look like a valley.", "The sums count the calculated bands' states within 1.2 eV of the band edges, with BoltzTraP2's limit on the Fermi function's argument (fd._FD_XMAX) set to 60. For the second set, our script finds the mean squared velocity at each energy in bins of 0.005 meV, on up to eight randomly shifted k-meshes.", "BoltzTraP2 interpolated the bands from 126 k-points that symmetry leaves distinct, and misses further points near the edges by about 3 meV. As a check, the sums were repeated with those further points in the interpolation, with other random shifts. That changes the given tables of Seebeck coefficients and conductivities by 1% or less, with a coefficient's size taken as at least 86 μV/K and at most 500.", "The highest power factor is sought among the dopings of 10¹⁷ to 10²¹ per cm³ that give the coefficient the carriers' own sign, and leave the Fermi level within 0.5 eV of the gap. At 300, 600 and 900 K it is still rising at one of those limits."]}, "run_times": {"this_property": ["r²SCAN+SOC single point with band energies, 5 runs (14 atoms, 48 k-points): from 15 s (bands at 14 k-points) to 52 s (bands at 97 k-points) on 16 vCPUs (AMD EPYC), summing to 2.4 min.", "Gaussian-process model of a hybrid's correction to the bands, 4 runs: 2 s each on 4 vCPUs (AMD EPYC), summing to 8 s.", "HSE06+SOC single point with band energies, 3 runs (14 atoms, 3×3×3 k-mesh, light settings): from 4.7 min (bands at 12 k-points) to 10 min (bands at 18 k-points) on 16 vCPUs (AMD EPYC), summing to 21 min.", "HSE06+SOC single point with band energies, 3 runs (14 atoms, 3×3×3 k-mesh, light settings): from 3.8 min (bands at 6 k-points) to 8.4 min (bands at 88 k-points) on 16 vCPUs (Intel Xeon), summing to 20 min.", "BoltzTraP2, band interpolation and Boltzmann transport, 2 runs (14 atoms, 14 bands): 22 s (126 irreducible k-points) and 22 s (166 irreducible k-points) on 4 vCPUs (AMD EPYC).", "BoltzTraP2, band interpolation and search for valleys (14 atoms, 14 bands, 126 irreducible k-points): 4 s on 4 vCPUs (AMD EPYC).", "Together these used 12 vCPU-hours."]}}